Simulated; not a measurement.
{"formula": "SrP", "space_group": "P-62m", "property": "Seebeck coefficient against doping and temperature", "of": {"carriers": "holes"}, "method": {"name": "Boltzmann equation at a constant relaxation time, on r²SCAN's bands with spin–orbit coupling and without rVV10", "program": "The DFT code and BoltzTraP2 26.3.1", "known_error": "In our tests on 18 doped crystals with gaps under 1 eV in r²SCAN, it missed 76 measured coefficients by 24 μV/K in the median, and nine in ten by under 100."}, "notes": ["BoltzTraP2 interpolated the bands from 127 k-points that symmetry leaves distinct, and misses further points near the edges by about 1 meV.", "Each mass is that of one parabolic band with as many holes and the same conductivity or Seebeck coefficient. Those are of the holes alone, and count the undoped crystal's own among them.", "The values without an axis are for grains of all orientations side by side.", "While one sign of carrier conducts, the coefficient depends on how the relaxation time changes with energy, and not on its length. The second set of values has scattering in proportion to the density of states, which in doped crystals missed measurements by more, nearly always falling short, and sometimes had the wrong sign.", "The highest power factor is sought among the dopings of 10¹⁷ to 10²¹ per cm³ that give the coefficient the carriers' own sign, and leave the Fermi level within 0.5 eV of the gap.", "Doping only moves the Fermi level in the static crystal's bands, which is crude at 10²¹ per cm³. Phonon drag and polarons are left out, and whether the crystal can be so doped or so heated isn't calculated."], "caution": "Some of these results are doubtful; see the notes after them.", "values": {"net_doping_per_cm3": [1e+18, 1e+19, 1e+20, 1e+21], "seebeck_coefficient_microvolt_per_K": {"300 K": [485, 293, 128, 35], "600 K": [586, 393, 206, 66], "900 K": [93, 430, 257, 93]}, "seebeck_coefficient_with_scattering_by_density_of_states_microvolt_per_K": {"300 K": [400, 212, 77, 3], "600 K": [504, 317, 140, 12], "900 K": [-110, 340, 186, 28]}, "seebeck_coefficient_by_axis_microvolt_per_K": {"a": {"300 K": [485, 293, 128, 36], "600 K": [588, 393, 206, 64], "900 K": [393, 442, 255, 86]}, "c": {"300 K": [485, 293, 128, 34], "600 K": [583, 393, 206, 68], "900 K": [-73, 418, 259, 98]}}, "conductivity_over_relaxation_time_1e18_per_ohm_m_s": {"300 K": [0.042, 0.42, 3.9, 27], "600 K": [0.037, 0.37, 3.5, 25], "900 K": [0.081, 0.32, 3.0, 22]}, "conductivity_over_relaxation_time_by_axis_1e18_per_ohm_m_s": {"a": {"300 K": [0.031, 0.31, 2.9, 20], "600 K": [0.028, 0.27, 2.6, 19], "900 K": [0.043, 0.23, 2.2, 16]}, "c": {"300 K": [0.063, 0.63, 5.9, 41], "600 K": [0.056, 0.55, 5.3, 38], "900 K": [0.16, 0.49, 4.6, 34]}}, "undoped_seebeck_coefficient_microvolt_per_K": {"600 K": -248, "900 K": -189}, "undoped_seebeck_coefficient_with_scattering_by_density_of_states_microvolt_per_K": {"600 K": -451, "900 K": -302}, "undoped_seebeck_coefficient_by_axis_microvolt_per_K": {"a": {"600 K": 194, "900 K": 186}, "c": {"600 K": -421, "900 K": -327}}, "undoped_conductivity_over_relaxation_time_1e18_per_ohm_m_s": {"600 K": 0.004, "900 K": 0.084}, "undoped_conductivity_over_relaxation_time_by_axis_1e18_per_ohm_m_s": {"a": {"600 K": 0.0017, "900 K": 0.034}, "c": {"600 K": 0.0086, "900 K": 0.18}}, "undoped_carriers_of_each_sign_per_cm3": {"600 K": 3.6e+16, "900 K": 9e+17}, "fermi_level_below_the_valence_band_top_eV": {"300 K": [-0.07, -0.01, 0.08, 0.29], "600 K": [-0.22, -0.1, 0.04, 0.27], "900 K": [-0.35, -0.21, -0.02, 0.24]}, "conductivity_mass_in_electron_masses": {"300 K": [0.67, 0.68, 0.72, 1.0], "600 K": [0.76, 0.77, 0.8, 1.1], "900 K": [0.9, 0.9, 0.94, 1.3]}, "seebeck_mass_in_electron_masses": {"300 K": [0.94, 0.96, 1.1, 1.2], "600 K": [1.1, 1.1, 1.1, 1.1], "900 K": [1.1, 1.1, 1.1, 1.1]}, "highest_power_factor_over_relaxation_time_1e10_W_per_m_K2_s": {"300 K": 6.4, "600 K": 17, "900 K": 25}, "doping_at_that_power_factor_per_cm3": {"300 K": 1e+20, "600 K": 2e+20, "900 K": 3e+20}, "seebeck_coefficient_at_that_power_factor_microvolt_per_K": {"300 K": 128, "600 K": 147, "900 K": 163}, "gap_of_these_bands_eV": 0.74}, "structure": {"cell": {"a": 8.045, "c": 6.025}, "sites": [["Sr", "3f", 0.3049, 0, 0], ["Sr", "3g", 0.6399, 0, 0.5], ["P", "2e", 0, 0, 0.3133], ["P", "4h", "1/3", "2/3", 0.1919]], "relaxed_in": "r²SCAN+rVV10", "starting_structure": "a measured one from the Crystallography Open Database"}, "ground_state": {"method": "r²SCAN+rVV10", "program": "dft", "energy_above_hull_meV_per_atom": 0, "magnetic_order": "none"}, "notes_on_the_results": {"notes": ["The undoped crystal's own electrons and holes change the coefficient by 10 μV/K or more up to 10¹⁹ per cm³ at 900 K, and the second set's often at heavier doping and lower temperature too. Those values hang on the gap, and on giving electrons and holes the same relaxation time. r²SCAN usually makes a gap too narrow. HSE06 gives these bands a gap of 1.12 eV.", "The bands have a gap of 0.74 eV, against a gap of 0.76 eV without spin–orbit coupling.", "Within 0.3 eV of their top, the valence bands have maxima at Γ (one valley) and at Γ (one valley, 0.03 eV lower).", "The undoped values hang on the gap, and the coefficient above all on the assumption that electrons and holes have the same relaxation time. At 600 K they hold only for a perfect crystal, since a real one's defects can outnumber so few carriers. At 300 K the gap is too wide for the sums to give them.", "The remaining notes are on the crystal's structure and ground state.", "At its size, the gap in r²SCAN+rVV10 is typically 20 to 40% too narrow, by our tests, and can be under half the real one."]}, "run_times": {"this_property": ["r²SCAN single point, 2 runs (12 atoms): 9 s (36 k-points) and 14 s (150 k-points) on 4 vCPUs (AMD EPYC).", "r²SCAN single point with band energies (12 atoms, 80 k-points, bands at 64 k-points): 10 s on 16 vCPUs (AMD EPYC).", "r²SCAN single point with band energies, 2 runs (12 atoms, 80 k-points): 14 s (bands at 11 k-points) and 16 s (bands at 23 k-points) on 4 vCPUs (AMD EPYC).", "r²SCAN+SOC single point with band energies, 4 runs (12 atoms, 80 k-points): from 16 s (bands at 15 k-points) to 64 s (bands at 59 k-points) on 16 vCPUs (AMD EPYC), summing to 2.7 min.", "BoltzTraP2, band interpolation and Boltzmann transport (12 atoms, 18 bands, 127 irreducible k-points): 11 s on 4 vCPUs (AMD EPYC).", "BoltzTraP2, band interpolation and search for valleys (12 atoms, 18 bands, 127 irreducible k-points): 6 s on 4 vCPUs (AMD EPYC).", "Together these used 50 vCPU-minutes."]}}